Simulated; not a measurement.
{"formula": "Zr5Te6", "space_group": "P-3m1", "property": "pair of antisites", "of": {"defect": "Te and Zr on each other's sites", "ends_as": "another defect, in which an exchanged atom lies far from the site that it was given", "charge": 0}, "method": {"name": "r²SCAN+rVV10 supercell, relaxed in a fixed cell", "program": "dft", "known_error": "It wasn't checked against measurement; in seven tests a larger cell changed it by up to 0.34 eV, and may change it by more where the two atoms aren't neighbours or leave their sites."}, "notes": ["Two nearby atoms of unlike elements, from among Te and Zr, were exchanged in a supercell of 66 atoms that repeats every 11.8 Å, and all atoms were relaxed in the fixed cell.", "An element's sites are numbered in the order in which the structure lists them.", "The values leave out spin–orbit coupling."], "structure": {"cell": {"a": 11.762, "c": 7.112}, "sites": [["Zr", "1a", 0, 0, 0], ["Zr", "2d", "1/3", "2/3", 0.4886], ["Zr", "6g", 0.2976, 0, 0], ["Zr", "6h", 0.3634, 0, 0.5], ["Te", "6i", 0.1068, 0.8932, 0.2898], ["Te", "6i", 0.2245, 0.7755, 0.7545], ["Te", "6i", 0.4411, 0.5589, 0.2083]], "relaxed_in": "r²SCAN+rVV10", "starting_structure": "a calculated one from the Materials Project"}, "values": {"energy_to_exchange_two_nearby_atoms_eV": 3.29}, "ground_state": {"method": "r²SCAN+rVV10", "program": "dft", "energy_above_hull_meV_per_atom": 21, "magnetic_order": "none"}, "notes_on_the_results": {"notes": ["The cheapest pair that stays exchanged is Te2–Zr3 (2.91 Å), whose exchange takes 3.29 eV.", "The exchanged Zr ends 1.5 Å from the site that it was given, so the energy is that of what the swap turns into, and not of a plain pair of antisites. The distances that shorten by 0.4 Å or more, to under 3.6 Å, are 1 Te–Zr from 3.84 to 2.79 Å, 1 Te–Zr from 3.64 to 2.87 Å, 1 Te–Zr from 3.50 to 2.90 Å, 2 Te–Zr from 3.95 to 2.98 Å and 1 Zr–Zr from 4.58 to 3.53 Å. Besides, 1 Te and 1 Zr move by 1.4 to 1.5 Å.", "A learned potential (PET-OMat) gave DFT its first guesses, and found no other low minimum by pushing the atoms around this pair, leaving aside any in which it goes back. Also relaxed: Te2–Zr2 (6.24 Å) from its first guess, 2.07 eV higher; Te1–Zr4 (5.02 Å) from a pushed guess, 2.12 eV higher; Te1–Zr4 (5.02 Å) from its first guess, 2.19 eV higher; Te1–Zr3 (4.61 Å), 2.26 eV higher; Te2–Zr4 (4.58 Å), 2.34 eV higher; Te2–Zr2 (6.24 Å) from a pushed guess, 2.36 eV higher; Te2–Zr2 (5.67 Å), 2.51 eV higher; Te3–Zr4 (4.96 Å) from a pushed guess, 2.71 eV higher; Te3–Zr2 (5.57 Å), 2.77 eV higher; Te3–Zr4 (4.96 Å) from its first guess, 2.81 eV higher; Te3–Zr3 (4.76 Å), 2.89 eV higher. Te1–Zr3 (2.84 Å), Te1–Zr4 (3.02 Å), Te2–Zr2 (2.92 Å), Te2–Zr4 (2.93 Å), Te3–Zr2 (2.97 Å), Te3–Zr3 (3.05 Å) and Te3–Zr4 (2.89 Å) don't count, since in that potential one of the two atoms goes back to its own site. Further pairs were relaxed only with that potential, which puts Te1–Zr1 (3.00 Å), Te3–Zr1 (6.18 Å), Te1–Zr2 (4.83 Å) and 2 more higher, though it can misrank them, but can't rule out Te3–Zr4 (5.42 Å)."]}, "run_times": {"this_property": ["The learned potential PET-OMat, relaxations of a supercell with an antisite pair, 2 runs (66 atoms): 43 s (10 defect positions) and 63 s (12 defect positions) on 16 vCPUs.", "r²SCAN+rVV10 relaxation in a fixed cell, 16 runs (66 atoms, 18 k-points): from 11 min (5 steps) to 46 min (spin-polarised, 5 steps) on 16 vCPUs, summing to 7.3 h.", "r²SCAN+rVV10 single point, 25 runs: from 20 s (33 atoms, 36 k-points) to 98 min (66 atoms, 18 k-points, spin-polarised) on 16 vCPUs, summing to 13 h.", "r²SCAN+rVV10 single point, 3 runs (66 atoms, 100 k-points): 7.0 to 34 min each on 32 vCPUs, summing to 50 min.", "Together these used 359 vCPU-hours.", "Its runs, timed or not, include those on the perfect crystal."]}}